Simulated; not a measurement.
{"formula": "GaSbS3", "space_group": "Pnma", "property": "large polarons", "method": {"name": "r²SCAN+rVV10, by Fröhlich's model and Feynman's solution of it, from the band masses, the Born charges and the vibrations at Γ, with the response to a field in r²SCAN", "program": "dft", "known_error": "In our tests on six simple semiconductors and halides, the electrons' coupling lay within 20% of the value that follows from measurements in five (listed by Devreese, arXiv:cond-mat/0004497) and was half of it in CuCl (whose measured phonon we took from memory), and holes, edges of d or f bands and compounds of Pb, Bi or Po weren't tested."}, "notes": ["Spin–orbit coupling is left out. Where an edge is made of the levels of Sb, other than s levels, it can change that carrier's mass severalfold, and the other values change with the mass.", "Masses are in electron masses, at the polar phonons' energy from each band edge, and α is the Fröhlich coupling. The model leaves out short-range forces, which can trap a carrier whatever its α.", "Here k is in the reciprocal vectors of the cell that is given.", "The remaining notes are on the crystal's structure and ground state.", "The gap in r²SCAN+rVV10 is typically 20 to 30% too narrow, by our tests."], "caution": "Some of these results are doubtful; see the notes after them.", "values": {"electron_frohlich_coupling": 1.8, "electron_polaron_binding_meV": 43, "electron_polaron_mass_m_e": 0.97, "hole_frohlich_coupling": 2.8, "hole_polaron_binding_meV": 64, "hole_polaron_mass_m_e": null, "mean_longitudinal_polar_phonon_meV": 24}, "structure": {"cell": {"a": 9.093, "b": 3.841, "c": 13.016}, "sites": [["Ga", "4c", 0.0933, 0.25, 0.0738], ["Sb", "4c", 0.0237, 0.25, 0.6284], ["S", "4c", 0.0529, 0.25, 0.8974], ["S", "4c", 0.148, 0.25, 0.462], ["S", "4c", 0.277, 0.25, 0.1863]], "relaxed_in": "r²SCAN+rVV10", "starting_structure": "a guess, made by putting other elements into another crystal's structure, and relaxing or resizing it with learned potentials"}, "ground_state": {"method": "r²SCAN+rVV10", "program": "dft", "energy_above_hull_meV_per_atom": 33, "magnetic_order": "none"}, "notes_on_the_results": {"notes": ["ε∞ is 8.02 and ε₀ is 34.2, and 1/ε∞ − 1/ε₀, as a mean over directions, is 0.0861. The longitudinal polar modes that screen most lie between 7 and 44 meV. One mean stands for them only roughly.", "Electrons, at Γ: the conductivity mass is 0.68, and α uses ⟨√m⟩² = 0.68. Summed over the polar modes, α is 1.80, and with a mean phonon of 23 meV the length √(ħ/2mω) is 15.5 Å. The polaron is bound by 43.1 meV, and its mass is 0.97.", "Holes, at a point near k = (0, 0.12, 0): the conductivity mass is 1.2, and α uses ⟨√m⟩² = 1.7. Summed over the polar modes, α is 2.80, and with a mean phonon of 22 meV the length √(ħ/2mω) is 10.1 Å. The polaron is bound by 64.2 meV, and its mass is 3.3. With the band's anisotropy, the coupling adds to the polaron's mass, to first order, as α = 4.37 would in a round band. By direction and band, the masses run from about 0.42 to 35 or more, so one mass stands for them only roughly. The conductivity mass and the polaron's mass are unsure, since they depend on how the band is interpolated and averaged between the calculated directions. The band is no ellipsoid, and by a rough estimate its warping could change the polaron's mass by over a fifth. So the polaron's mass counts as no value.", "Each band within 0.12 eV of an edge is calculated out to 0.4 Å⁻¹ from it, and interpolated smoothly between the calculated directions. The conductivity mass is from the carriers' mean squared speed in those bands, by Boltzmann's weights. Their kT is set to two fifths of the phonons' energy, so that a parabolic band's current would be carried at that energy.", "For the coupling and the range of masses, a band is taken as a parabola in each direction, which understates α and the polaron's mass where it flattens further out. Where it doesn't reach the phonons' energy, the parabola is fitted where it comes nearest to that, and is rough. In the coupling, a split-off band counts by its Boltzmann factor at 300 K, or is left out if it's over 0.04 eV away and flat in some direction. A polaron's mass is the conductivity mass times the factor that Feynman's whole solution gives for the ellipsoid that best fits its band.", "The lowest vibration at Γ, at 17 cm⁻¹, is too near zero to tell whether the crystal would distort."]}, "run_times": {"this_property": ["r²SCAN+rVV10 finite-difference Γ-point phonons with their ground state (20 atoms, 36 k-points): 1.8 min on 16 vCPUs (Intel Xeon).", "r²SCAN DFPT permittivity and Born charges with their ground state (20 atoms, 36 k-points, further k-points of its own for the field's response): 48 s on 16 vCPUs (Intel Xeon).", "r²SCAN+rVV10 single point with band energies, 2 runs (20 atoms, 20 k-points): 21 s (bands at 56 k-points) and 29 s (bands at 98 k-points) on 16 vCPUs (Intel Xeon).", "Together these used 55 vCPU-minutes."]}}